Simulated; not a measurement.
{"formula": "Pb2P2O7", "space_group": "P-1", "property": "refractive index and optical absorption", "method": {"name": "r²SCAN with spin–orbit coupling, by independent particles, with the shift that would give HSE06's gap without the coupling, and without excitons, local fields or phonons", "program": "dft", "known_error": "In our tests it missed 15 measured gaps of compounds of Tl, Pb or Bi by 0.4 eV on average, mostly too low, and eight refractive indices were 4% too high."}, "notes": ["Each transition is smeared by 0.1 eV, which limits how well an onset is placed.", "The remaining notes are on the crystal's structure and ground state.", "The gap in r²SCAN is typically 20 to 30% too narrow, by our tests.", "With spin–orbit coupling a gap in r²SCAN is usually too narrow, so it needn't be nearer the real one than the gap without."], "caution": "The crystal's structure or ground state is in some doubt; see the notes after the results.", "structure": {"cell": {"a": 6.973, "b": 6.999, "c": 12.829, "alpha": 83.16, "beta": 89.39, "gamma": 89.67}, "sites": [["Pb", "2i", 0.091, 0.31, 0.1453], ["Pb", "2i", 0.2467, 0.702, 0.3504], ["Pb", "2i", 0.3252, 0.2885, 0.8589], ["Pb", "2i", 0.3496, 0.8757, 0.6328], ["P", "2i", 0.1677, 0.8013, 0.0855], ["P", "2i", 0.1844, 0.1987, 0.4102], ["P", "2i", 0.2321, 0.3956, 0.5984], ["P", "2i", 0.4208, 0.7912, 0.8997], ["O", "2i", 0.008, 0.6819, 0.0434], ["O", "2i", 0.0102, 0.1336, 0.3558], ["O", "2i", 0.0879, 0.9663, 0.1379], ["O", "2i", 0.089, 0.4199, 0.6858], ["O", "2i", 0.1097, 0.2871, 0.5149], ["O", "2i", 0.2937, 0.8935, 0.9852], ["O", "2i", 0.2914, 0.6443, 0.8566], ["O", "2i", 0.2999, 0.3544, 0.3437], ["O", "2i", 0.3039, 0.6685, 0.154], ["O", "2i", 0.3013, 0.5835, 0.5387], ["O", "2i", 0.3173, 0.0297, 0.4489], ["O", "2i", 0.3947, 0.2599, 0.6383], ["O", "2i", 0.4039, 0.2989, 0.0433], ["O", "2i", 0.4703, 0.9571, 0.8175]], "relaxed_in": "r²SCAN", "starting_structure": "a measured one from the Crystallography Open Database"}, "values": {"refractive_index_at_long_wavelengths": 1.91, "electronic_permittivity": 3.65, "refractive_index_at_589_nm": 1.95, "refractive_index_at_589_nm_by_polarisation": {"at 43° from c": 1.94, "at 16° from b": 1.95, "at 43° from a": 1.97}, "birefringence_at_long_wavelengths": 0.026, "birefringence_at_589_nm": 0.029, "abbe_number": 32, "onset_of_direct_absorption_at_1_per_μm_eV": 4.96, "onset_above_band_gap_eV": 0.24, "onset_of_direct_absorption_at_10_per_μm_eV": 5.33, "direct_absorption_at_589_nm_per_μm": 0, "efficiency_of_an_ideal_solar_cell_0.5_μm_thick_by_direct_absorption_percent": 0.0}, "ground_state": {"method": "r²SCAN", "program": "dft", "energy_above_hull_meV_per_atom": 0, "magnetic_order": "none"}, "notes_on_the_results": {"notes": ["Every transition is moved up by 0.82 eV, which without the coupling would make the least direct gap 5.23 eV, as in HSE06. The coupling narrows r²SCAN's least direct gap by 0.38 eV, to 4.03 eV, which the shift makes 4.85 eV. It narrows r²SCAN's band gap by 0.37 eV, and the same change turns the 5.09 eV in HSE06 into 4.72 eV.", "Some polarisation reaches 1 per μm at 4.92 eV, and at 5.04 eV all of them do, a spread of 0.12 eV. The first polarisation lies at 22° from a and the last at 41° from c, 89° apart.", "Up to 12 eV, the mean ε₂, smoothed by 0.1 eV, has peaks of 4.3 at 5.9 eV and 4.4 at 7.5 eV.", "Without the coupling, by the same functional and shift, absorption would reach 1 per μm at 5.39 eV, which is 0.30 eV above its band gap of 5.09 eV; the spread between polarisations would be 0.15 eV; the index at 589 nm would be 1.92; the Abbe number would be 38.1; a film's efficiency would be 0.0%.", "The remaining notes are on the crystal's structure and ground state.", "The ground state's band edges weren't searched for again with spin–orbit coupling, so its gap with that may be too wide."]}, "run_times": {"this_property": ["r²SCAN single point, 2 runs (44 atoms): 9 s (16 k-points) and 24 s (72 k-points) on 16 vCPUs (AMD EPYC).", "HSE06 single point with band energies (44 atoms, 12 k-points, bands at 8 k-points): 40 s on 32 vCPUs (AMD EPYC).", "r²SCAN+SOC single point with band energies (44 atoms, 16 k-points, with a search for the band edges over many further k-points): 62 s on 16 vCPUs (AMD EPYC).", "r²SCAN+SOC single point with independent-particle optics (44 atoms, 18 k-points, 144-point k-mesh for the optics, 584 bands): 13 min on 16 vCPUs (AMD EPYC).", "r²SCAN single point with independent-particle optics, 2 runs (44 atoms, 292 bands): 63 s (32 k-points, k·p interpolation between the k-points) and 95 s (18 k-points, 144-point k-mesh for the optics) on 16 vCPUs (AMD EPYC).", "Together these used 4.9 vCPU-hours."]}}